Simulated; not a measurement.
{"formula": "C7H4BClF3KO", "space_group": "P2_1/c", "property": "effective masses", "method": {"name": "r²SCAN+rVV10 without spin–orbit coupling or phonons, as the bare bands' conductivity masses, averaged over each edge's carriers at 300 K", "program": "The DFT code and BoltzTraP2 26.3.1"}, "notes": ["The layers lie in the bc plane.", "A carrier's mass is the harmonic mean over directions.", "The distance to the next band is the least at one k-point, among the states within 0.1 eV of the edge.", "A density-of-states mass gives the effective density of states at 300 K, and can lie under the conductivity mass where a band isn't parabolic.", "Values are capped at 50 mₑ. A heavier mass is only rough, and the interpolation's noise can make it far too light.", "Coordinates of k are in the reciprocal axes of the conventional cell.", "The remaining notes are on the crystal's structure and ground state.", "The gap in r²SCAN+rVV10 is typically 20 to 30% too narrow, by our tests."], "caution": "Some of these results are doubtful; see the notes after them.", "values": {"electron_mass_mₑ": 19, "electron_masses_by_direction_mₑ": {"along b": 11, "along c": 16, "along a": "over 50"}, "electron_mass_within_layers_mₑ": 13, "electron_density_of_states_mass_mₑ": 11, "effective_density_of_conduction_states_at_300_K_per_cm3": 9e+20, "conduction_bottom_at": "zone-boundary point k = (0.5, 0, 0)", "distance_to_the_next_conduction_band_eV": 0.0, "hole_mass_mₑ": "over 50", "hole_masses_by_direction_mₑ": {"at 2° from a": "over 50", "along b": "over 50", "at 2° from the normal to the ab plane": "over 50"}, "hole_mass_within_layers_mₑ": "over 50", "hole_density_of_states_mass_mₑ": 32, "effective_density_of_valence_states_at_300_K_per_cm3": 4.5e+21, "valence_top_at": "zone-boundary point k = (0, 0.5, 0.5)", "distance_to_the_next_valence_band_eV": 0.0}, "structure": {"cell": {"a": 17.894, "b": 6.761, "c": 7.215, "beta": 91.38}, "sites": [["K", "4e", 0.0675, 0.1152, 0.3581], ["H", "4e", 0.1937, 0.1809, 0.7345], ["H", "4e", 0.3042, 0.105, 0.2372], ["H", "4e", 0.3255, 0.6981, 0.9477], ["H", "4e", 0.4382, 0.5864, 0.4492], ["B", "4e", 0.1019, 0.5943, 0.3718], ["C", "4e", 0.1837, 0.6999, 0.3555], ["C", "4e", 0.2466, 0.1215, 0.7844], ["C", "4e", 0.2516, 0.575, 0.344], ["C", "4e", 0.309, 0.2573, 0.2821], ["C", "4e", 0.3215, 0.6499, 0.4003], ["C", "4e", 0.3772, 0.1656, 0.8432], ["C", "4e", 0.3844, 0.5303, 0.4013], ["O", "4e", 0.1897, 0.6185, 0.8665], ["Cl", "4e", 0.4544, 0.1793, 0.3522], ["F", "4e", 0.045, 0.7343, 0.4037], ["F", "4e", 0.0789, 0.0138, 0.71], ["F", "4e", 0.103, 0.043, 1.02]], "relaxed_in": "r²SCAN+rVV10", "starting_structure": "a measured one from the Crystallography Open Database"}, "ground_state": {"method": "r²SCAN+rVV10", "program": "dft", "energy_above_hull_meV_per_atom": 260, "magnetic_order": "none"}, "notes_on_the_results": {"notes": ["Electrons, whose edge lies at the zone-boundary point k = (0.5, 0, 0): 11.0 mₑ along b, 16.0 along c and 580 along a, with a harmonic mean of 19.3. Within the layers the mass runs from 11.0 mₑ along b to 16.0 along c, with a harmonic mean of 13.0. Their density-of-states mass, with all bands and valleys, is 10.9 mₑ. At the edge's own wavevector, the next band lies 0.03 eV higher. Among the states within 0.1 eV of the edge, that vertical distance falls to zero.", "Holes, whose edge lies at the zone-boundary point k = (0, 0.5, 0.5): 140 mₑ at 2° from a, 230 along b and 380 at 2° from the normal to the ab plane, with a harmonic mean of 210. Within the layers the mass runs from 230 mₑ along b to 380 along c, with a harmonic mean of 290. Their density-of-states mass, with all bands and valleys, is 32.0 mₑ. Two bands meet at the edge, to within 5 meV.", "HSE06 puts the conduction bottom at Γ, so the electrons' masses may differ from these.", "HSE06 puts the valence top at Γ, so the holes' masses may differ from these.", "The interpolation failed our checks on a uniform k-mesh of 60 points, so these masses are from one of 160, with any finer points near the band edges."], "on_the_method": {"known_error": "We have no test on bands as narrow as its electrons' and holes', whose masses depend strongly on the functional, and whose real carriers often hop as small polarons."}}, "run_times": {"this_property": ["r²SCAN+rVV10 single point with band energies, 11 runs (72 atoms, 12 k-points): from 9 s (bands at 1 k-point) to 2.0 min (bands at 320 k-points) on 16 vCPUs (AMD EPYC), summing to 10 min.", "BoltzTraP2, band interpolation and Boltzmann transport, 2 runs (72 atoms, 9 bands): 3 s (63 irreducible k-points) and 4 s (199 irreducible k-points) on 4 vCPUs (AMD EPYC).", "Together these used 2.7 vCPU-hours."]}}